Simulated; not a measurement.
{"formula": "CuInO2", "space_group": "P6_3/mmc", "property": "Bader charges", "method": {"name": "r²SCAN, with Bader's analysis of the density", "program": "our DFT code", "known_error": "In our tests on over 100 crystals, our DFT code's and VASP's mean charges of an element differed by 0.01 e in the median, and by about 0.3 e at most, in perchlorates, where our DFT code's match a calculation with all the electrons."}, "notes": ["A Bader charge is not an oxidation state: in a salt it's usually smaller, and in an alloy it also counts how the atoms share the space.", "Our own script averages the atoms' charges, and gives any maximum of the density on a bond between two like atoms of a non-metal or metalloid to those atoms.", "The remaining notes are on the crystal's structure and ground state.", "r²SCAN binds monovalent Cu in oxides too weakly against divalent Cu and the metal, by about 0.1 eV for each Cu atom in our test against measurement. So it makes Cu₂O unstable against CuO and Cu, though the real one is stable.", "r²SCAN puts Cu's and Ag's filled d levels too high, so such a compound's gap is typically 0.8 to 1.5 eV too narrow, and can close."], "structure": {"cell": {"a": 3.307, "c": 11.545}, "sites": [["Cu", "2c", "1/3", "2/3", 0.25], ["In", "2a", 0, 0, 0], ["O", "4f", "1/3", "2/3", 0.0916]], "relaxed_in": "r²SCAN", "starting_structure": "a calculated one from the Open Quantum Materials Database"}, "values": {"mean_charges_e": {"Cu": 0.57, "In": 1.96, "O": -1.27}, "mean_basin_volumes_Å3": {"Cu": 17.3, "In": 11.8, "O": 12.8}}, "ground_state": {"method": "r²SCAN", "program": "our DFT code", "energy_above_hull_meV_per_atom": 21, "magnetic_order": "none"}, "run_times": {"this_property": ["Our DFT code, r²SCAN single point with Bader charges (8 atoms, 484 k-points): 11 s on 4 vCPUs (AMD EPYC)."]}}